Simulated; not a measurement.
{"material": "amorphous Si₇₄B₁₄Al₁₂ oxide", "nominal_atomic_percent": {"Al": 4.18, "B": 4.88, "O": 65.16, "Si": 25.78}, "how_its_cells_were_made": "The learned potential PET-MAD-S 1.6 cooled 6 melts of about 100 atoms (starting temperature 4300 to 4500 K) at 120 K/ps, with its pressure corrected to DFT's, to 45% of their starting temperature, and then to 300 K in a few ps. VASP, in r²SCAN+rVV10 without spin, then relaxed each glass's atoms and volume at 0 K. Springs kept the hot anions from pairing. So fast a quench leaves more disorder than a real glass has, and the composition may really crystallise or unmix.", "cell": "Number 5 of 6. One cell's values scatter about the glass's.", "atoms_in_the_cell": {"Al": 4, "B": 6, "O": 67, "Si": 26}, "structure": {"method": "A learned potential's quench, last relaxed in r²SCAN+rVV10 by our DFT code.", "cubic_cell_side_angstrom": 11.426, "positions_angstrom": {"Al": [[4.95, 1.64, 10.57], [8.55, 1.8, 2.4], [10.1, 10.47, 1.65], [2.69, 3.73, 10.26]], "B": [[0.15, 0.63, 5.26], [9.68, 7.44, 9.92], [8.69, 8.1, 0.78], [4.49, 1.04, 4.59], [0.91, 11.3, 7.45], [10.92, 3.22, 9.73]], "O": [[0.6, 1.5, 4.33], [5.62, 0.6, 9.38], [9.22, 8.83, 1.94], [8.3, 5.44, 7.41], [5.09, 9.14, 8.13], [5.0, 0.67, 3.38], [5.99, 5.73, 3.12], [11.06, 4.94, 4.23], [2.38, 9.84, 0.96], [1.45, 7.03, 3.67], [7.81, 4.02, 9.44], [4.55, 2.98, 2.23], [0.18, 10.22, 2.37], [4.89, 7.08, 1.21], [8.44, 5.14, 3.97], [2.69, 3.95, 0.5], [2.42, 9.56, 3.54], [10.35, 3.94, 8.59], [3.23, 1.56, 4.71], [4.85, 0.87, 0.69], [7.98, 4.33, 0.51], [5.25, 0.93, 5.73], [7.7, 0.53, 4.82], [4.07, 7.53, 3.69], [0.88, 9.17, 10.35], [5.72, 3.2, 10.79], [9.54, 8.06, 11.17], [9.35, 2.18, 0.77], [7.31, 7.84, 7.5], [7.7, 7.61, 3.72], [10.52, 1.82, 9.85], [1.58, 0.85, 8.13], [9.23, 0.17, 2.79], [7.32, 0.97, 7.42], [6.91, 1.83, 2.07], [7.45, 10.18, 8.77], [9.25, 6.18, 9.74], [6.62, 10.12, 6.28], [3.01, 6.15, 7.12], [0.99, 11.39, 6.09], [10.35, 7.42, 4.0], [9.89, 11.16, 0.11], [0.54, 6.56, 6.05], [0.2, 10.32, 8.06], [10.08, 4.66, 1.89], [1.36, 7.97, 8.08], [10.32, 8.16, 8.95], [3.54, 4.69, 9.18], [3.45, 5.3, 2.58], [2.52, 8.27, 5.73], [7.46, 7.61, 0.88], [6.6, 6.14, 5.59], [2.02, 3.13, 2.91], [1.56, 0.25, 10.68], [3.42, 9.83, 10.0], [6.24, 5.81, 10.75], [10.23, 0.41, 5.36], [1.08, 2.97, 9.7], [10.64, 4.0, 10.91], [2.17, 0.54, 2.49], [9.4, 2.79, 3.53], [3.78, 7.25, 9.36], [9.13, 9.67, 4.45], [5.7, 8.46, 10.6], [3.28, 2.04, 9.93], [5.58, 5.87, 7.93], [8.09, 0.97, 10.07]], "Si": [[1.77, 10.41, 2.34], [9.49, 1.11, 10.84], [2.08, 10.13, 10.85], [2.62, 8.09, 4.13], [9.11, 8.33, 3.59], [6.69, 0.31, 6.08], [9.09, 11.27, 4.42], [4.59, 6.4, 2.65], [6.86, 4.3, 10.73], [9.76, 4.35, 3.46], [1.78, 1.43, 9.61], [0.15, 6.46, 4.48], [4.48, 8.7, 9.55], [4.01, 5.97, 8.39], [6.06, 7.2, 0.13], [9.02, 4.87, 8.75], [0.32, 8.92, 8.86], [9.53, 3.89, 0.6], [7.19, 6.11, 4.1], [6.64, 9.29, 7.67], [2.04, 1.69, 3.62], [5.33, 1.56, 2.05], [7.11, 0.35, 8.94], [3.18, 3.82, 2.0], [6.93, 6.29, 7.15], [1.86, 7.22, 6.76]]}}, "density": {"method": "The volume that VASP's r²SCAN+rVV10 gave after the learned potential's quench.", "known_error": "It was 4% from the measured density (root mean square) in 45 oxide glasses and dense films.", "g_per_cm3": 2.2}, "thermal_conductivity": {"method": "Calculated by the harmonic theory of Allen and Feldman, in r²SCAN+rVV10 without spin, by our plane-wave PAW DFT code. That relaxed the cell's atoms again at its volume, to 0.003 eV/Å, and found its force constants by perturbation theory, at 500 eV and Γ. They were interpolated to 4×4×4 wavevectors, with the long-ranged forces of the Born charges. A mode's diffusivity sums its couplings to the others by the heat flux, and we gave that sum's delta function a Gaussian's standard deviation of 1.5 meV, which is four spacings of the lower half of the modes. The modes have Bose–Einstein statistics, and the structure is frozen at every temperature. Anharmonicity, the long free paths of sound waves, any electrons' heat and a film's interfaces are left out.", "known_error": "It usually reads low, and it failed its check on films. For about 55 bulk oxide glasses at room temperature, it gave a median 0.8 of the measured value, and 0.65 to 1.1 for eight in ten. About a quarter of those were measured as diffusivities, which we multiplied by our own heat capacities. For 19 oxide and nitride films the median was 0.8 too, but that range was 0.5 to 1.6, and it predicted the changes between one laboratory's films no better than assuming none. In–Zn and In–Ga–Zn oxides read 0.45 to 0.75, and no oxide of Hf or Zr could be checked. Other temperatures are nearly unchecked, and the cold values can be much lower still, as Si₃N₄'s was at 100 K.", "at_300_k_w_per_m_k": 0.861, "along_x_y_and_z_at_300_k_w_per_m_k": [0.874, 0.822, 0.886], "by_temperature_w_per_m_k": {"100 K": 0.421, "150 K": 0.586, "200 K": 0.705, "250 K": 0.793, "300 K": 0.861, "400 K": 0.954, "500 K": 1.01, "600 K": 1.05}}, "dielectric_response": {"method": "Perturbation theory in r²SCAN+rVV10 by our DFT code, on a shifted 2×2×2 mesh, with the ions' part from the harmonic modes at Γ. One soft mode can dominate that part in a cell.", "known_error": "These weren't themselves checked against measurements. In 356 oxide cells both constants were a median 2% above those of a method in VASP, whose static constant erred by about 25% against measured oxides. That one was 1.6 to 1.8 times too high for five of nine films with much La or Zr, and only 0.4 to 0.6 of the four highest measured constants, those of Nb₂O₅, SrTa₂O₆, LaLuO₃ and a bismuth borate.", "electronic_dielectric_constant": 2.16, "static_dielectric_constant": 3.91, "mean_born_charges_e": {"Al": 2.66, "B": 2.33, "O": -1.61, "Si": 3.2}}, "run_times": ["r²SCAN+rVV10 relaxation, perturbation theory with a field and Allen–Feldman sums in our DFT code (103 atoms): 472 s on 16 vCPUs (AMD EPYC)."]}